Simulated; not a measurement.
{"material": "amorphous Si₅₅B₂₃Al₂₂ oxide", "nominal_atomic_percent": {"Al": 7.93, "B": 8.29, "O": 63.96, "Si": 19.82}, "how_its_cells_were_made": "The learned potential PET-MAD-S 1.6 cooled 6 melts of about 99 atoms (starting temperature 4300 to 4500 K) at 120 K/ps, with its pressure corrected to DFT's, to 45% of their starting temperature, and then to 300 K in a few ps. VASP, in r²SCAN+rVV10 without spin, then relaxed each glass's atoms and volume at 0 K. Springs kept the hot anions from pairing. So fast a quench leaves more disorder than a real glass has, and the composition may really crystallise or unmix.", "cell": "Number 2 of 6. One cell's values scatter about the glass's.", "atoms_in_the_cell": {"Al": 8, "B": 8, "O": 64, "Si": 20}, "structure": {"method": "A learned potential's quench, last relaxed in r²SCAN+rVV10 by our DFT code.", "cubic_cell_side_angstrom": 11.408, "positions_angstrom": {"Al": [[1.32, 5.18, 11.17], [8.95, 2.7, 0.02], [10.51, 1.31, 9.43], [0.39, 5.89, 7.06], [11.39, 8.02, 10.49], [3.24, 5.61, 8.76], [9.6, 10.21, 0.32], [6.0, 8.14, 3.18]], "B": [[10.5, 5.3, 2.26], [2.97, 10.96, 3.61], [7.72, 0.17, 4.44], [10.99, 0.49, 6.56], [9.54, 6.82, 8.76], [10.91, 8.57, 3.64], [9.22, 10.28, 3.02], [7.88, 0.57, 1.63]], "O": [[10.09, 6.66, 10.12], [0.07, 4.95, 3.13], [1.95, 10.17, 4.06], [8.49, 10.46, 4.13], [2.24, 4.7, 1.06], [5.3, 6.59, 3.32], [0.18, 7.49, 3.18], [10.29, 1.46, 5.93], [10.65, 0.17, 7.92], [3.61, 6.93, 5.77], [10.88, 1.67, 3.35], [1.95, 6.6, 7.81], [3.0, 11.19, 2.26], [6.32, 9.1, 8.39], [0.69, 6.18, 5.42], [10.34, 6.55, 7.75], [1.41, 6.99, 10.88], [10.52, 2.53, 0.85], [9.41, 3.59, 4.54], [9.16, 2.2, 9.8], [0.44, 4.24, 7.58], [7.89, 10.01, 11.37], [3.11, 9.0, 10.98], [9.2, 5.34, 2.6], [8.55, 5.88, 5.22], [6.77, 11.27, 1.95], [5.16, 9.29, 4.18], [6.98, 4.45, 3.53], [8.84, 9.81, 8.37], [7.95, 1.74, 1.05], [10.89, 5.6, 0.93], [11.29, 4.47, 10.26], [0.38, 0.11, 1.27], [10.62, 8.87, 0.28], [10.04, 9.23, 2.82], [4.44, 4.49, 2.38], [3.9, 0.1, 4.43], [6.19, 8.68, 1.55], [4.15, 10.59, 9.11], [1.84, 8.89, 6.4], [2.42, 5.98, 3.39], [8.28, 7.3, 8.81], [3.87, 8.33, 7.95], [6.51, 0.09, 4.99], [2.15, 4.44, 9.61], [11.34, 8.98, 9.0], [2.73, 0.16, 11.17], [4.85, 4.66, 5.02], [10.26, 11.11, 10.23], [3.48, 6.94, 1.25], [0.62, 2.13, 9.26], [3.82, 6.52, 10.09], [4.84, 10.39, 6.6], [7.51, 7.84, 3.97], [1.66, 2.02, 1.66], [4.39, 5.2, 7.57], [8.31, 1.37, 4.2], [8.7, 4.45, 11.22], [9.15, 11.18, 1.9], [6.2, 6.63, 6.14], [0.62, 11.22, 6.06], [8.08, 8.32, 6.43], [5.24, 10.57, 0.0], [11.13, 9.1, 4.89]], "Si": [[1.07, 9.83, 5.36], [3.09, 7.41, 11.17], [0.04, 1.68, 1.82], [0.77, 3.69, 9.02], [7.8, 8.63, 7.98], [5.14, 10.62, 5.02], [8.49, 4.82, 3.99], [0.9, 6.16, 3.85], [4.79, 5.82, 6.14], [10.31, 10.19, 8.85], [4.83, 9.63, 8.0], [2.02, 0.47, 1.19], [2.8, 7.72, 6.9], [5.45, 5.03, 3.54], [7.56, 7.18, 5.4], [9.76, 2.03, 4.48], [3.83, 10.45, 10.69], [3.21, 5.52, 2.04], [6.52, 10.04, 0.83], [10.0, 5.26, 11.01]]}}, "density": {"method": "The volume that VASP's r²SCAN+rVV10 gave after the learned potential's quench.", "known_error": "It was 4% from the measured density (root mean square) in 45 oxide glasses and dense films.", "caution": "Some of these results are doubtful; see the notes after them.", "g_per_cm3": 2.11, "notes_on_the_results": {"caution": ["In this cell, 10% of the volume lies over 2.2 Å from any atom, where another cell of this glass has 3%. Such holes can put the density, the conductivity and the dielectric constants far under a dense film's."]}}, "thermal_conductivity": {"method": "Calculated by the harmonic theory of Allen and Feldman, in r²SCAN+rVV10 without spin, by our plane-wave PAW DFT code. That relaxed the cell's atoms again at its volume, to 0.003 eV/Å, and found its force constants by perturbation theory, at 500 eV and Γ. They were interpolated to 4×4×4 wavevectors, with the long-ranged forces of the Born charges. A mode's diffusivity sums its couplings to the others by the heat flux, and we gave that sum's delta function a Gaussian's standard deviation of 1.6 meV, which is four spacings of the lower half of the modes. The modes have Bose–Einstein statistics, and the structure is frozen at every temperature. Anharmonicity, the long free paths of sound waves, any electrons' heat and a film's interfaces are left out.", "known_error": "It usually reads low, and it failed its check on films. For about 55 bulk oxide glasses at room temperature, it gave a median 0.8 of the measured value, and 0.65 to 1.1 for eight in ten. About a quarter of those were measured as diffusivities, which we multiplied by our own heat capacities. For 19 oxide and nitride films the median was 0.8 too, but that range was 0.5 to 1.6, and it predicted the changes between one laboratory's films no better than assuming none. In–Zn and In–Ga–Zn oxides read 0.45 to 0.75, and no oxide of Hf or Zr could be checked. Other temperatures are nearly unchecked, and the cold values can be much lower still, as Si₃N₄'s was at 100 K.", "at_300_k_w_per_m_k": 0.765, "along_x_y_and_z_at_300_k_w_per_m_k": [0.82, 0.62, 0.855], "by_temperature_w_per_m_k": {"100 K": 0.379, "150 K": 0.523, "200 K": 0.628, "250 K": 0.706, "300 K": 0.765, "400 K": 0.848, "500 K": 0.901, "600 K": 0.935}}, "dielectric_response": {"method": "Perturbation theory in r²SCAN+rVV10 by our DFT code, on a shifted 2×2×2 mesh, with the ions' part from the harmonic modes at Γ. One soft mode can dominate that part in a cell.", "known_error": "These weren't themselves checked against measurements. In 356 oxide cells both constants were a median 2% above those of a method in VASP, whose static constant erred by about 25% against measured oxides. That one was 1.6 to 1.8 times too high for five of nine films with much La or Zr, and only 0.4 to 0.6 of the four highest measured constants, those of Nb₂O₅, SrTa₂O₆, LaLuO₃ and a bismuth borate.", "electronic_dielectric_constant": 2.13, "static_dielectric_constant": 4.07, "mean_born_charges_e": {"Al": 2.57, "B": 2.21, "O": -1.57, "Si": 3.13}}, "run_times": ["r²SCAN+rVV10 relaxation, perturbation theory with a field and Allen–Feldman sums in our DFT code (100 atoms): 723 s on 16 vCPUs (AMD EPYC)."]}